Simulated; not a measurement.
{"formula": "CaB5O8(OH)·H2O", "space_group": "P2_1/c", "property": "point defect", "of": {"defect": "interstitial H"}, "method": {"name": "DD-RSH-CAM supercell at one k-point, with the atoms held where r²SCAN+rVV10 left them after a search in PBEsol, and corrected for its size", "program": "VASP 6.6.1, with our DFT code for the band gap and the permittivities, and pydefect 0.10.1 for the correction", "known_error": "Hydrogen's levels were 0.13 eV from measured ones on average in eight semiconductors, though in wide gaps it came out deep where a shallow state is also seen."}, "notes": ["Charges from +1 to −1 were calculated, in a supercell of 228 atoms whose images lie 11.2 Å apart. There, at one mean-value k-point, away from Γ, VASP relaxed eleven defect structures with PBEsol, and then, with r²SCAN+rVV10, the best at each charge that the defect held. A relaxation stops, often at its first step in the second functional, once it is predicted to gain under 4 meV more in the first or 8 meV in the second, and that gain is counted. One that runs out of steps may have up to 50 meV left. The size correction (after Kumagai and Oba) uses a static permittivity of 6.0 to 8.0 by axis.", "Only its likeliest places were calculated, so a lower one may have been missed. Only the nearest neighbours are listed, so longer bonds may be left out.", "In our tests on nine oxides of Zn, Cd or main-group metals, DD-RSH-CAM's gap was always wider than the measured one, by 0.7 eV on average. So this gap may be too wide, and levels may lie nearer one edge or both than is given.", "The remaining notes are on the crystal's structure and ground state.", "The gap in r²SCAN+rVV10 is typically 20 to 30% too narrow, by our tests."], "caution": "Some of these results are doubtful; see the notes after them.", "structure": {"cell": {"a": 6.511, "b": 19.355, "c": 6.513, "beta": 119.4}, "sites": [["Ca", "4e", 0.1813, 0.1933, 0.0414], ["H", "4e", 0.1213, 0.0391, -0.0542], ["H", "4e", 0.1764, 0.5426, 0.093], ["H", "4e", 0.374, 0.0519, 0.1571], ["B", "4e", 0.0872, 0.155, 0.551], ["B", "4e", 0.2222, 0.6841, 0.3487], ["B", "4e", 0.3229, 0.6716, 0.0417], ["B", "4e", 0.3239, 0.0491, 0.6478], ["B", "4e", 0.4866, 0.6599, 0.7685], ["O", "4e", 0.0099, 0.1912, 0.3204], ["O", "4e", 0.0921, 0.6659, 0.8764], ["O", "4e", 0.1082, 0.0813, 0.5249], ["O", "4e", 0.2149, 0.0718, 0.0677], ["O", "4e", 0.2724, 0.6905, 0.5745], ["O", "4e", 0.3, 0.1884, 0.7257], ["O", "4e", 0.3337, 0.5217, 0.1632], ["O", "4e", 0.3902, 0.6721, 0.282], ["O", "4e", 0.4733, 0.5855, 0.7393], ["O", "4e", 0.5023, 0.6781, 0.9968]], "relaxed_in": "r²SCAN+rVV10", "starting_structure": "a measured one from the Crystallography Open Database"}, "values": {"host_band_gap_eV": 10.14, "stable_charges": [1, -1], "transition_levels": [{"charges": "+1/-1", "above_valence_band_eV": 6.24, "below_conduction_band_eV": 3.9}]}, "ground_state": {"method": "r²SCAN+rVV10", "program": "our DFT code", "energy_above_hull_meV_per_atom": 8, "magnetic_order": "none"}, "notes_on_the_results": {"notes": ["VASP then ran DD-RSH-CAM on three of the defect's structures and on the perfect cell, with the atoms held. Those are the states that were stable in r²SCAN or might become so, and the hybrid hasn't tested any other charge. The valence-band top is the perfect cell's highest level, moved by r²SCAN's step from its k-point to the true top, and the gap of 10.1 eV is DD-RSH-CAM's by our DFT code. DD-RSH-CAM's share of exact exchange falls from 100% at short range to 40% at long range, which is the inverse of the crystal's electronic permittivity, and is half way between at 0.3 Å.", "As the Fermi level rises through the gap, the defect's charge goes from +1 to −1. (+1/−1) lies 6.24 eV above the valence-band top and 3.90 eV below the conduction-band bottom. It takes more than one electron at once (negative U), and there the charge 0 lies 1.65 eV higher.", "Counting from the valence-band top, the study from r²SCAN+rVV10's energies, in HSE06's gap of 7.3 eV, has (+1/−1) at 4.16 eV. That puts (+1/−1) 3.16 eV below HSE06's conduction-band bottom.", "At a charge of +1, it has 1 O at 0.99 Å, and one H atom has moved 0.9 Å away from it. At a charge of −1, it has 1 B at 1.22 Å.", "At a charge of +1, DD-RSH-CAM leaves a force of 2.0 eV/Å, net of any in the perfect cell, on an atom, so that state might gain up to some tenths of an eV by relaxing."]}, "run_times": {"this_property": ["Our DFT code, r²SCAN DFPT permittivity and Born charges with their ground state (76 atoms, 12 k-points, further k-points of its own for the field's response): 25 s on 16 vCPUs (AMD EPYC).", "Our DFT code, RPA@r²SCAN dielectric matrix at one q-point with its ground state (76 atoms, 3 k-points, 2,983 empty bands, 100 eV screening cutoff): 8.8 min on 16 vCPUs (Intel Xeon).", "Our DFT code, DD-RSH-CAM single point (76 atoms, 9 k-points): 3.3 min on 32 vCPUs (Intel Xeon).", "Our DFT code, DD-RSH-CAM's screened stand-in single point with band energies (76 atoms, 9 k-points, bands at 1 k-point): 3.9 min on 32 vCPUs (Intel Xeon).", "Our DFT code, r²SCAN single point, 2 runs (76 atoms): 13 s (12 k-points) and 36 s (72 k-points) on 16 vCPUs (AMD EPYC).", "Our DFT code, r²SCAN single point with band energies, 4 runs (76 atoms): from 15 s (12 k-points, bands at 10 k-points) to 41 s (12 k-points, bands at 54 k-points) on 16 vCPUs (AMD EPYC), summing to 97 s.", "Our DFT code, HSE06 single point with band energies (76 atoms, 9 k-points, bands at 1 k-point): 2.4 min on 32 vCPUs (AMD EPYC).", "Our DFT code, r²SCAN DFPT Γ-point phonons, permittivity and Born charges with their ground state (76 atoms, 12 k-points, further k-points of its own for the field's response): 4.3 min on 16 vCPUs (AMD EPYC).", "pydefect, finite-size charge corrections, 13 runs: 2 to 5 s each on 4 vCPUs (AMD EPYC), summing to 41 s.", "Its runs, timed or not, include those on the perfect crystal, and the semilocal search for the defect's structures."]}}